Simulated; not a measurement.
{"formula": "Ca2IrSn2", "space_group": "C2/m", "property": "plasma frequency and Fermi velocity", "method": {"name": "r²SCAN", "program": "The DFT code and BoltzTraP2 26.3.1", "known_error": "In our tests on 28 metals, its plasma frequencies missed the measured ones by 13% in the median and were mostly too high, most of all in the magnets Fe and FeSn, at 1.7 and 2.6 times the measured."}, "notes": ["BoltzTraP2 interpolated the bands from 4838 irreducible k-points. The sums over the Fermi surface are at 300 K, without spin–orbit coupling. The plasma frequency is Drude's, unscreened. All electrons are taken to have one mean free path λ, which isn't calculated. Correlations that make electrons heavier are left out."], "values": {"plasma_frequency_eV": 3.33, "rms_fermi_velocity_1e5_m_per_s": 4.51, "resistivity_times_mean_free_path_1e-16_ohm_m2": 21.9, "lowest_plasma_frequency_eV": 2.28, "highest_plasma_frequency_eV": 4.34, "resistivity_times_mean_free_path_along_best_axis_1e-16_ohm_m2": 13.7, "resistivity_times_mean_free_path_along_worst_axis_1e-16_ohm_m2": 39.5}, "structure": {"cell": {"a": 11.152, "b": 4.575, "c": 11.128, "beta": 116.39}, "sites": [["Ca", "4i", 0.0042, 0, 0.1688], ["Ca", "4i", 0.1871, 0, 0.6172], ["Ir", "4i", 0.2818, 0, 0.1631], ["Sn", "4i", 0.3336, 0, 0.9442], ["Sn", "4i", 0.4814, 0, 0.622]], "relaxed_in": "r²SCAN", "starting_structure": "a calculated one from the Open Quantum Materials Database"}, "ground_state": {"method": "r²SCAN", "program": "dft", "energy_above_hull_meV_per_atom": 2, "magnetic_order": "none"}, "notes_on_the_results": {"notes": ["The plasma frequency is 4.34 eV along b, 3.04 at 6° from the normal to the ab plane and 2.28 at 6° from a, with a root mean square of 3.33. On their own k-mesh, these sums have 0.53 states per eV and atom at the Fermi level.", "The resistivity times λ is 13.7 × 10⁻¹⁶ Ω m² along b, 25.7 at 6° from the normal to the ab plane and 39.5 at 6° from a, with a harmonic mean of 21.9."]}, "run_times": {"this_property": ["r²SCAN single point with band energies, 11 runs (10 atoms, 200 k-points): from 12 s (bands at 86 k-points) to 59 s (bands at 1,639 k-points) on 16 vCPUs (AMD EPYC), summing to 6.2 min.", "BoltzTraP2, band interpolation and Boltzmann transport, 4 runs (10 atoms, 7 bands): from 4 s (86 irreducible k-points) to 17 s (1,639 irreducible k-points) on 4 vCPUs (AMD EPYC), summing to 31 s.", "BoltzTraP2, band interpolation and Boltzmann transport (10 atoms, 7 bands, 4,838 irreducible k-points): 2.2 min on 32 vCPUs (AMD EPYC).", "Together these used 2.9 vCPU-hours."]}}